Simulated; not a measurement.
{"film": "amorphous In–Ga–Zn oxide (In:Ga:Zn = 1:1:2)", "defect": "an oxygen vacancy", "series": "Oxygen vacancies in amorphous In–Ga–Zn oxide (In:Ga:Zn = 1:1:2), from site to site", "method": "Plane-wave PAW DFT in our DFT code, at the one k-point (¼, ¼, ¼) and at the film's own fixed lattice. r²SCAN found the structures, with the middle of a smooth cutoff at 330 eV in the searches and then at 540 eV. HSE06, DD-PBE0 and HISS are single points at those structures, at 510 eV. DD-PBE0 has 1/ε∞ = 0.28 of exact exchange, by the film's calculated ε∞, and HISS is a double range-separated hybrid. An even number of electrons was relaxed without spin, and then tested for a lower magnetic state in r²SCAN, but in the hybrids only at saddles with a narrow gap. \"HSE06, relaxed\" is no single point, but has each structure converged again in HSE06. At each charge DFT relaxed starting structures about the site, and for a full shell that stayed there a learned potential proposed more. The lowest form at the site was taken, which needn't be the lowest in the cell. Where hops were searched, it then settled, step by step, into any lower minimum that it reaches with its electrons kept, either over less than 0.2 eV or, if that minimum is no hop away, by a way no higher than its lowest hop. Values are for the settled form unless they say otherwise. A vacancy lies at that O site of the perfect film which is left over when all O are matched to those by the least movement, so it can move while trapped electrons stay on some of the same metals. An ionised one often settles at another site, and its main level then includes that move. Annealing, which wasn't done, would let an ionised one find lower sites and the glass close up further about it, and so raise its levels. A formation energy has the Fermi level at the conduction edge, counts O from ½O₂ and H from ½H₂ at rest, and has Kumagai and Oba's correction for a charge's images. A level (q/q′) is the Fermi level at which those charges tie. Levels are counted from the same method's conduction edge in the perfect cell, with its atoms at rest, so a negative one is in the gap and a positive one in the band. That edge is at Γ, from a 2×2×2 mesh. Electrons that spread over more than a quarter of the atoms are the band's, and give no value. Atoms' shares and charges, lengths and harmonic wavenumbers are r²SCAN's. A free energy adds the ideal gas and three modes for each atom that comes or goes, and no other change in the film's vibrations or edges. To see whether the glass itself had relaxed, each full shell's form was undone, with any missing O put back in the best of up to 25 holes. A form one hop away wasn't, and may include such a gain. It's the end of one of the lowest few hops, and others may end lower. In, Ga and Zn count as bonded to O within 2.65, 2.35 and 2.5 Å, and to H within 2.45, 2.2 and 2.25. A bond to O is broken or made if it passes that by 0.15 Å on both sides. Coordinates are in Å from the O, the vacant site, the H or the middle of two H.", "film's_making": "The film is modelled by 8 cubic, periodic and stoichiometric cells of 162 atoms, with no surface and no hydrogen of their own. A learned potential cooled each from a melt, at 30 K/ps from 1,900 to 700 K, at no pressure. Most compositions were cooled more slowly, but those like this one then tend to crystallise. r²SCAN relaxed the cells to zero pressure, though a cube keeps a shear stress of about 1 GPa, and aged them: it put a vacancy (neutral, and +2) or a proton at each O, or a hydride beside each metal atom, relaxed, undid that and relaxed again, and kept any form that was over 0.04 eV lower with no O–O or metal–metal bond. A wider search can still find lower ones. A sputtered or ALD film isn't made so, and its structure may differ.", "known_errors": "At 34 sites r²SCAN's search was repeated with twice the effort and another seed. Of their 60 forms, 49 kept their energy within 0.05 eV. Seven came out lower, by up to 0.4 eV (about 30% of r²SCAN's gap), and four higher, by up to 0.75. Forms in five compositions were relaxed again in cells eight times as large, in r²SCAN at the lower cutoff and with no new search. Some bare vacancies then gave their electrons to the band, and fell by 0.4 to 1.5 eV (30% of r²SCAN's gap or more), so the small cell can hold forms that a film wouldn't. They were all three neutral ones whose filled level lay within 0.3 eV of the conduction edge, three of 13 from there to 0.7, and seven of nine at +1 within 0.6, but none of 13 deeper forms. With electrons kept at the defect, 39 levels moved by 0.05 eV (root mean square; 4% of that gap), and 81 formation energies by 0.06, but 20 others, in which more than five atoms move over 0.5 Å, by 0.18 (15%). At the same structures, 16 r²SCAN levels differed in VASP by 0.04 eV, and 40 formation energies by 0.07 (root mean squares; 3 and 5% of the gap). From each method's conduction edge, 29 levels lay on average 0.57 eV higher in r²SCAN than in the RPA with G₀W₀'s edge, and 0.40 higher in HSE06 (19 and 14% of G₀W₀'s gap). DD-PBE0's and HISS's differed from the RPA's by 2 and 5% of it (root mean squares), though their gaps are 17% wider. Where the ionised vacancy barely stays at its site, how far it settles depends on the search. ", "lab_check": "We found no measured thermodynamic level or formation energy of this defect in an amorphous film, so those and their trends with composition are unchecked. In crystalline ZnO, each method makes the vacancy deep, with no stable +1 charge, as is observed. Its filled level's depth there was 32% (1.0 eV) less than its absorption peak's energy in HSE06, which misses our bar of 0.8 eV, and 9 to 11% less in DD-PBE0 and HISS. With no bar set, 53 neutral vacancies' filled levels in amorphous InGaZnO₄ were compared with the mean optical depths of states in two sorts of transistor, which were put down to vacancies only by comparison with DFT. On average HSE06's were 17 and 31% too shallow, DD-PBE0's 36 and 13% too deep, and HISS's within 15%. HSE06's gap of amorphous InGaZnO₄ is 21% under measured ones, and DD-PBE0's and HISS's are 8 to 9% over.", "cell": {"atoms": "In18 Ga18 Zn36 O90", "side_Å": 12.91, "film's_density_g/cm³": 5.67}, "site": "cell 7, site 89 (In2Ga), an O that was chosen at random, apart from its cell's others", "that_O_in_the_perfect_film": {"its_metals_(and_how_many_O_each_has)": "Ga at 1.81 Å (4 O), In at 2.12 Å (5 O), In at 2.13 Å (6 O)", "Bader_charge_e": -1.3, "electron's_potential_energy_over_the_mean_at_O_eV": -0.02}, "cell's_gap_eV": {"r²SCAN": 1.4, "DD-PBE0": 3.57, "HISS": 3.47, "HSE06, relaxed": 2.64}, "calculated_static_permittivity_in_the_correction": 11.5, "charges": [{"charge": "+2", "starting_structures": "28, of which 3 went to another place or bonding", "has_settled_at_another_O_site": {"its_metals_(and_how_many_O_each_has)": "Zn at 1.96 Å (4 O), Zn at 1.99 Å (3 O), Zn at 2.09 Å (4 O), In at 2.28 Å (5 O)", "Bader_charge_e": -1.29, "electron's_potential_energy_over_the_mean_at_O_eV": -0.09}, "from_the_chosen_site_Å": 3.03, "film's_change": {"furthest_move": "O by 2.91 Å", "move_over_0.5_Å": "4 O, 5 Zn, 1 Ga and 1 In", "bonds_broken": "1 In–O, 1 Ga–O and 5 Zn–O", "bonds_made": "1 In–O, 2 Ga–O and 5 Zn–O"}, "atoms_within_3.5_Å_xyz": "Zn -1.50 2.03 0.22; O -2.34 0.87 -0.99; In 2.59 0.83 0.45; O 1.58 0.79 2.28; Ga -0.14 0.46 2.87; O 2.57 0.54 -1.56; Zn -0.05 -2.35 -1.97; O -0.20 -3.08 -0.22; O -1.15 1.89 2.28; O -0.69 -1.34 2.80; In 1.56 -2.79 0.78; O -0.03 3.30 0.14; Zn -1.73 0.35 -2.80; Zn -3.16 -0.95 -0.68; O 3.09 -1.34 0.61; O -2.69 -2.01 0.79; O -1.80 -1.68 -2.48", "of_which_the_images'_correction_in_r²SCAN_eV": 0.49}, {"charge": "+1", "starting_structures": "3, of which 1 gave electrons to the conduction band", "trapped_electrons": {"of_the_highest_filled_level": "Ga with 4 O has 19% (and gains 0.30 e), In with 5 O has 11% (and gains 0.21 e), In with 4 O has 6% (and gains 0.13 e)", "closest_of_those_metals": "Ga–In at 3.38 Å, against 3.50 in the perfect film"}, "film's_change": {"furthest_move": "O by 1.00 Å", "move_over_0.5_Å": "1 O and 2 Zn", "bonds_broken": "1 Zn–O", "bonds_made": "1 Ga–O and 1 Zn–O"}, "trapped_electrons'_Kohn–Sham_level_eV": {"r²SCAN": -0.49, "HSE06": -0.96, "DD-PBE0": -1.81, "HISS": -1.4, "HSE06, relaxed": -1.07}, "of_which_the_images'_correction_in_r²SCAN_eV": 0.14}, {"charge": "0", "starting_structures": "26, of which 4 gave electrons to the conduction band", "trapped_electrons": {"of_the_highest_filled_level": "Ga with 4 O has 18% (and gains 0.53 e), In with 4 O has 17% (and gains 0.59 e)", "closest_of_those_metals": "Ga–In at 2.73 Å, against 3.32 in the perfect film"}, "film's_change": {"furthest_move": "O by 0.86 Å", "move_over_0.5_Å": "1 O and 2 Zn", "bonds_broken": "1 Zn–O", "bonds_made": "1 Ga–O and 1 Zn–O"}, "atoms_within_3.5_Å_xyz": "Ga -1.48 -0.17 0.42; In 0.83 1.26 0.75; In 0.41 0.04 -2.18; O -1.62 -0.40 -1.70; O 1.68 1.57 -1.47; O -2.07 -2.01 0.36; O -2.72 1.27 0.21; O -1.97 -0.22 2.33; O 0.73 0.70 2.92; O 1.11 -2.00 -2.11; O -0.39 3.06 0.56; O 2.91 0.99 1.09; Ga -0.46 -0.64 3.25; Ga -1.93 2.85 -0.41", "trapped_electrons'_Kohn–Sham_level_eV": {"r²SCAN": -0.81, "HSE06": -1.46, "DD-PBE0": -2.35, "HISS": -2.01, "HSE06, relaxed": -1.51}, "a_lower_form_one_hop_away": {"hop": "the vacancy moves", "barrier_in_r²SCAN_eV": 1.6}}], "notes": ["At charge +2, it settled further once its search was pooled with another in this cell.", "At charge +1, in r²SCAN, the highest filled level lies over the conduction edge or within 0.6 eV of it, so in a larger cell the band may take its electrons.", "In HSE06, HISS and relaxed HSE06, the other charge is the stable one after that hop."], "note_on_the_runs": "A run of rough relaxations has up to four, with the time of all and the steps of the longest.", "run_times": ["rough r²SCAN relaxations of a search, in our DFT code, 31 runs (161 to 162 atoms): 37 to 643 s each on 8 vCPUs (AMD EPYC).", "relaxations with a learned potential, and not DFT, 2 runs (161 atoms): 3 to 4 s each on one shared H100.", "rough r²SCAN relaxations of a search, in our DFT code, 15 runs (161 to 162 atoms): 162 to 1,783 s each on 4 vCPUs (AMD EPYC, AMD EPYC 9755, Intel Xeon).", "r²SCAN relaxation and single point, in our DFT code, 5 runs (161 to 162 atoms): 134 to 366 s each on 8 vCPUs (AMD EPYC, AMD EPYC 9755).", "single points in HSE06, DD-PBE0, HISS, with the search for lower states, in our DFT code (161 atoms): 42 s on one H100.", "HSE06 relaxation and single point, in our DFT code (161 atoms): 26 s on one H100.", "single points in HSE06, DD-PBE0, HISS, with the search for lower states, in our DFT code, 4 runs (161 to 162 atoms): 43 to 166 s each on one H200.", "HSE06 relaxation and single point, in our DFT code, 4 runs (161 to 162 atoms): 20 to 59 s each on one H200.", "the molecule O₂ in each method, in our DFT code (2 atoms): 54 s on one H200.", "r²SCAN force constants by finite differences, in our DFT code (162 atoms): 154 s on 8 vCPUs (AMD EPYC).", "r²SCAN relaxation and single point, in our DFT code (162 atoms): 19 s on one H200.", "single points in r²SCAN, HSE06, DD-PBE0, HISS, with the search for lower states, in our DFT code (162 atoms): 115 s on one H200.", "single points in HSE06, with the search for lower states, in our DFT code (162 atoms): 37 s on one H200."]}